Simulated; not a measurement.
{"formula": "LiErGe", "space_group": "P-62m", "property": "surface energy and work function", "of": {"face": "(1 0 -1 0)", "termination": "Er, with Ge at 0.55 Å beneath it as cut"}, "method": {"name": "r²SCAN on a slab", "program": "our DFT code", "known_error": "In our r²SCAN tests, work functions were 0.2 eV too low on average and up to 0.7 (37 faces of 16 crystals), and five elements' mean surface energies within 21% of measurement; compounds' are untested."}, "notes": ["The surface stress is rough: in our test on one face of a metal, it went from 0.8 to 1.9 N/m with the mesh and the thickness.", "The cut breaks 13.6 Er–Er (3.61 Å), 13.6 Er–Ge (2.96 Å), 13.6 Li–Er (3.19 Å) and 6.8 Li–Ge (2.75 Å) bonds per nm², for the two new faces together.", "The slab is bare and stoichiometric. A learned potential (PET-OMat) chose its cut and starting positions, from which r²SCAN relaxed it. A reconstruction may have been missed, and no other thickness was tried.", "The remaining notes are on the crystal's structure and ground state.", "Er is calculated as trivalent, with its 4f electrons held in the core, so their moment and levels are left out. Its PAW file is pslibrary's, regenerated with an added f projector that was set by agreement with VASP."], "caution": "The crystal's structure or ground state is in some doubt; see the notes after the results.", "structure": {"cell": {"a": 6.989, "c": 4.195}, "sites": [["Li", "3f", 0.2332, 0, 0], ["Er", "3g", 0.5763, 0, 0.5], ["Ge", "1b", 0, 0, 0.5], ["Ge", "2c", "1/3", "2/3", 0]], "relaxed_in": "r²SCAN", "starting_structure": "a calculated one from the Materials Project", "slab": {"atoms": 27, "thickness_A": 18.2, "surface_cell": {"a": 4.2, "b": 6.99, "gamma": 90.0}}}, "values": {"surface_energy_J_per_m2": 1.42, "work_function_eV": 2.93, "tensile_surface_stress_averaged_over_directions_N_per_m": -0.1, "outer_atoms_move_out_from_slab_middle_A": {"Er": -0.17}}, "ground_state": {"method": "r²SCAN", "program": "our DFT code", "energy_above_hull_meV_per_atom": 0, "magnetic_order_without_4f_moments": "none"}, "notes_on_the_results": {"notes": ["Another cut of this face gives 1.43 J/m², as the mean of its two sides.", "Another cut of this face gives 1.39 J/m², as the mean of its two sides.", "The remaining notes are on the crystal's structure and ground state.", "Learned potentials relaxed some other structures of this formula and put them higher, and DFT didn't calculate them, so one may still be lower.", "The ground state's bands, in r²SCAN, touch or overlap only slightly, and that functional can close a real gap."]}, "run_times": {"this_property": ["The learned potential PET-OMat, first guess at the structure, which DFT may not use (9 atoms): 8 s on 4 vCPUs (AMD EPYC).", "The learned potential PET-OMat, screening and relaxations of candidate slabs, 3 runs (at most 112 atoms): from 28 s (1 face) to 3.5 min (11 faces) on 16 vCPUs, summing to 4.7 min.", "Our DFT code, r²SCAN relaxation in a fixed cell, 6 runs (cell with vacuum): from 21 s (27 atoms, 54 k-points, 4 steps) to 9.7 min (72 atoms, 15 k-points, 20 steps) on 16 vCPUs, summing to 13 min.", "Our DFT code, r²SCAN single point, 7 runs: from 16 s (27 atoms, 64 k-points, cell with vacuum) to 12 min (72 atoms, 28 k-points, cell with vacuum) on 16 vCPUs, summing to 20 min.", "Our DFT code, r²SCAN single point, 3 runs (9 atoms): from 44 s (1,024 k-points) to 2.7 min (1,225 k-points) on 4 vCPUs (Intel Xeon), summing to 5.6 min.", "Our DFT code, r²SCAN single point with band energies, 2 runs (cell with vacuum): 40 s (36 atoms, 49 k-points, bands at 13 k-points) and 8.8 min (72 atoms, 28 k-points, bands at 17 k-points) on 16 vCPUs.", "Together these used 13 vCPU-hours.", "These runs were for 6 cuts of its faces together."]}}